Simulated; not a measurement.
{"film": "amorphous In–Zn oxide (In:Zn = 1:2)", "defect": "an oxygen vacancy", "method": "Plane-wave PAW DFT in VASP 6.6.1, with the potentials In_d, Ga_d_GW, Zn, O and H, at 450 eV, in a periodic amorphous cell of about 72 metal atoms, made self-consistent at the one k-point (¼, ¼, ¼). Each run begins with a rough one in PBEsol, which in a charged cell gives a BRMIX warning, as it starts from neutral atoms. Every run is a single point at a structure that r²SCAN relaxed in our DFT code, in a cell that a learned potential had quenched. A defect's structure is a minimum from a search about one site. It needn't be the lowest there, nor its charge the stable one. The cell has one defect for about 100 O, and a uniform background cancels any charge. Its O are matched to the perfect film's by the least movement, which also names any vacant site, and a distance from the defect is from the nearest of that site and its H. r²SCAN and LAK are meta-GGAs, and HSE06 is a screened hybrid. A shift is a core electron's binding energy, as XPS sees it, less its element's mean in the perfect cell. An initial-state shift has no hole, and is that of the depth of r²SCAN's 1s level, for the metals too. A shift with the hole comes from the cost in total energy of taking an electron from one atom's O 1s, In 3d, Ga 2p or Zn 2p shell and out of the cell, while the valence electrons relax, without spin, and the atoms and the other core electrons are held. That cost less the 1s level's depth is set against its mean over eight O, or two atoms of that metal, drawn at random from the perfect cell, and the difference is added to the initial-state shift. A defect's cell is aligned with the perfect one on the levels of the half of the atoms that lie furthest from the defect. The atoms described are any hydroxyl's O, the nearest metal to any H on metal and, where electrons are trapped, the nearby metal or pair of metals whose spheres gain most s electrons in r²SCAN. Beside an H, those must also match the metals that hold the electrons in our DFT code. If that leaves no O or no metal, the most changed one is added, which is that within 4 Å whose 1s level the defect moves most, up or down. In, Ga and Zn count as bonded to O within 2.65, 2.35 and 2.5 Å, and to H within 2.45, 2.2 and 2.25, and H to O within 1.3.", "film's_making": "The film is modelled by 7 cubic, periodic and stoichiometric cells of 156 atoms, with no surface and no hydrogen of their own. A learned potential cooled each from a melt, at 10 K/ps from 1,900 to 700 K, at no pressure. 1 more of this film's cells was dropped for beginning to crystallise. r²SCAN relaxed the cells to zero pressure, though a cube keeps a shear stress of about 1 GPa, and aged them: it put a vacancy (neutral, and +2) or a proton at each O, or a hydride beside each metal atom, relaxed, undid that and relaxed again, and kept any form that was over 0.04 eV lower with no O–O or metal–metal bond. A wider search can still find lower ones. A sputtered or ALD film isn't made so, and its structure may differ.", "known_errors": "An initial-state shift can have the wrong sign beside a defect: in our first 450 or so defects, r²SCAN's hole added 0.4 to 1.0 eV at a hydroxyl, and took 0.3 to 1.0 eV from a metal with trapped electrons, 0.2 ± 0.1 from a hydride's metal and 0.1 ± 0.2 from an O beside a vacancy. Beside a charged defect that was alone, with no free carriers, the shifts would be roughly 0.2 eV higher for each positive charge and lower for each negative one, which can be 100% of them, and that isn't added. The few drawn atoms leave the zero of the shifts with a hole unsure by about 0.04 eV, or 8% of a shift of 0.5 eV. In five defects' cells, a cutoff of 600 eV or four k-points moved r²SCAN's shifts by at most 0.01 eV, or 2% of their mean size. Between gases, such shifts were within about 5% of those of PySCF with all electrons, though each metal had only two or three gases. No larger cell was tried, and no second code has repeated a film.", "lab_check": "Against hydroxyls' measured O 1s shifts in eight crystalline hydroxides and oxyhydroxides, r²SCAN's were 14% (0.16 eV) off on average, mostly too small, which passes our bar of 25%. LAK's and HSE06's were 12% off. In amorphous InGaZnO₄, ZnGa₂O₄ and ZnAl₂O₄, seven separations of O 1s from a metal's line, less the same in that metal's own oxide, were 92% (0.23 eV) off in r²SCAN, which misses that bar, though the sources themselves scatter by 0.1 to 0.3 eV. The shifts of metal–metal bonds in GaSe and InSe had the right sign and were 33% too small, but are too few for a test. No shift at a vacancy or a hydride was checked.", "series": "XPS shifts: oxygen vacancies in amorphous In–Zn oxide (In:Zn = 1:2)", "cell": {"name": "cell 5, site 74", "atoms_with_no_defect": "In24 Zn48 O84", "side_Å": 12.48, "film's_density_g/cm³": 6.17}, "charge": "0", "metals_about_the_vacant_site_in_the_perfect_film": "InZn3", "atoms_within_4_Å_of_the_defect_or_described_below,_by_their_numbers_in_this_cell,_xyz_in_Å": "the vacant site: 0.00 0.00 0.00; Zn 45: 1.30 -0.50 -0.72; In 5: -1.18 0.23 -1.11; O 99: -0.51 1.89 0.52; Zn 62: -0.38 -1.60 1.41; O 140: 1.68 -1.51 1.01; O 153: -1.60 -0.23 2.19; Zn 70: 0.81 1.98 1.85; O 75: 1.32 -2.34 -1.54; O 147: 2.90 0.58 -1.04; O 146: -1.45 -1.57 -2.32; O 137: -3.09 0.74 -0.29; In 12: -2.36 1.68 1.49; O 148: -1.14 1.97 -2.39; Zn 31: -0.51 -3.10 -1.43; O 91: -1.04 -3.26 0.45; O 112: 1.18 0.71 3.23; In 8: 2.72 -0.32 2.36; In 1: -0.76 3.49 -0.89; O 128: 2.26 2.89 0.95; Zn 26: 2.56 2.65 -0.95; Zn 47: 2.34 -3.06 -0.06", "about_this_form": ["In r²SCAN this form's highest filled level lies over the conduction edge or within 0.3 eV of it, so in a larger cell the band may take its electrons."], "atoms": [{"line": "O 1s of atom 146", "is": "the most changed O within 4 Å", "neighbours_(and_how_many_O_each_metal_has)": "Zn at 1.94 Å (4 O), Zn at 1.97 Å (4 O), Zn at 2.00 Å (4 O), In at 2.19 Å (4 O)", "from_the_defect_Å": 3.15, "in_the_perfect_film": "Zn at 1.97 Å (4 O), Zn at 2.03 Å (4 O), In at 2.05 Å (4 O), Zn at 2.05 Å (4 O)", "moved_from_there_Å": 0.1, "initial-state_shift_in_r²SCAN_eV": -0.08, "of_which_the_change_from_the_perfect_film_eV": -0.54, "shift_with_the_hole_eV": {"r²SCAN": -0.2, "LAK": -0.27, "HSE06": -0.28}}, {"line": "In 3d of atom 5", "is": "a metal with a share of the trapped electrons", "neighbours": "O at 2.14, 2.15, 2.19 and 2.43 Å; nearest metal Zn at 2.61 Å", "from_the_defect_Å": 1.64, "in_the_perfect_film": "O at 2.05, 2.05, 2.08 and 2.10 Å; nearest metal Zn at 3.16 Å", "moved_from_there_Å": 0.48, "s_electrons_gained_in_r²SCAN": 0.11, "initial-state_shift_in_r²SCAN_eV": 0.22, "of_which_the_change_from_the_perfect_film_eV": -0.17, "shift_with_the_hole_eV": {"r²SCAN": -0.38, "LAK": -0.44, "HSE06": -0.46}}, {"line": "Zn 2p of atom 45", "is": "a metal with a share of the trapped electrons", "neighbours": "O at 1.96, 2.01 and 2.04 Å; nearest metal In at 2.61 Å", "from_the_defect_Å": 1.57, "in_the_perfect_film": "O at 1.90, 1.92, 1.94 and 2.06 Å; nearest metal Zn at 2.66 Å", "moved_from_there_Å": 0.39, "s_electrons_gained_in_r²SCAN": 0.05, "initial-state_shift_in_r²SCAN_eV": 0.69, "of_which_the_change_from_the_perfect_film_eV": 0.55, "shift_with_the_hole_eV": {"r²SCAN": -0.11, "LAK": -0.2, "HSE06": -0.21}}], "other_atoms_within_4_Å": {"columns": "the atom (and its neighbours), its distance from the defect in Å, its initial-state shift in r²SCAN, and the change in that from the perfect film, in eV", "rows": ["O 99 (In3Zn, was In2Zn2) 2.03 0.07 0.19", "Zn 62 (4 O, was 5 O) 2.17 0.45 0.29", "O 140 (InZn3) 2.48 0.42 0.45", "O 153 (InZn3) 2.73 0.24 0.29", "Zn 70 (4 O) 2.83 0.05 0.03", "O 75 (Zn4) 3.09 -0.01 -0.20", "O 147 (Zn4) 3.13 0.39 -0.09", "O 137 (In3Zn) 3.19 -0.03 -0.26", "In 12 (5 O) 3.26 0.19 0.04", "O 148 (In4) 3.30 -0.11 -0.32", "Zn 31 (4 O) 3.45 0.02 -0.13", "O 91 (In2Zn2) 3.45 -0.05 0.04", "O 112 (In2Zn2) 3.51 0.44 0.06", "In 8 (4 O) 3.62 0.23 0.08", "In 1 (6 O) 3.68 -0.37 -0.17", "O 128 (Zn4) 3.79 -0.25 0.00", "Zn 26 (4 O) 3.81 -0.24 0.03", "Zn 47 (4 O) 3.85 0.16 0.16"]}, "initial-state_shifts_in_r²SCAN_of_the_cell's_83_O": {"mean_change_from_the_perfect_film_of_the_11_within_4_Å_eV": -0.03, "greatest_eV": {"here": 0.76, "at_the_same_sites_in_the_perfect_film": 0.74}, "number_over_+0.8_eV": {"here": 0, "at_the_same_sites_in_the_perfect_film": 0}}, "mean_seconds_for_one_hole_on_16_vCPUs,_with_the_last_two_starting_from_r²SCAN's_orbitals": {"the start in PBEsol": 207, "r²SCAN": 373, "LAK": 402, "HSE06": 2573}, "run_times": ["r²SCAN ground state, with core levels and field gradients, in VASP, 2 runs (155 to 156 atoms): 561 to 573 s each on 16 vCPUs (AMD EPYC).", "single points with a core hole in r²SCAN, then LAK, then HSE06, in VASP, 3 runs (155 atoms): 2,682 to 5,019 s each on 16 vCPUs (AMD EPYC, Intel Xeon).", "LAK ground state, with core levels and field gradients, in VASP (155 atoms): 624 s on 16 vCPUs (AMD EPYC).", "HSE06 ground state, with core levels and field gradients, in VASP (155 atoms): 2,732 s on 16 vCPUs (AMD EPYC)."]}